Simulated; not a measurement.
{"material": "amorphous B₂Hf₂O₇ on GaN", "family": "amorphous insulators on GaN and silicon carbide", "design": {"channel": "GaN", "host": "Hf", "guest": "B", "share": 0.5, "nitrogen": 0}, "what": "one cell of amorphous B₂Hf₂O₇", "formula": "Hf20B20O70", "method": "Quenched from the melt with the learned potential PET-MAD, which also gave the vibrations, and relaxed with its cell in r²SCAN (our DFT code). The gap with vibrations is from one snapshot, so its difference from the gap at rest is noisy. A gap is at Γ. It passes over one filled level for every 20 anions, and up to as many empty ones that are spread over fewer than ten atoms. The optical permittivity is from r²SCAN in VASP.", "check_against_measurements": {"summary": "Barriers for holes were compared with 18 photoemission values from three groups, mostly of simple oxides on GaN. A change of insulator within one group's values was 0.63 eV off, against 1.03 eV for predicting no change, but among the metal oxides alone it was hardly better than predicting no change. Barriers for electrons failed the same check (1.6 eV off, no better than no change), and oxynitrides, the interface's own dipole and the other properties are unchecked.", "properties": {"barrier for holes": {"bar": "missed, with an error in a change of 0.63 eV, where 0.5 was allowed and predicting no change gives 1.03", "least_change_taken_as_resolved": "0.65 eV"}}, "failed": {"barrier for electrons": "an error in a change of 1.63 eV, against a bar of 0.50 and 1.60 for predicting no change"}}, "known_limit": "Against 12 measured cases on GaN and SiC, ten of this method's conduction edges were within about 0.8 eV, as often high as low. MgO's was about 3 eV too low, and that of an oxide of Al and Ti 1.5 eV too high. So a change in the barrier for electrons between insulators was no better than predicting none.", "caveats": ["By our own rule, a cell is partly crystallised if its cations' strongest Bragg peak is over half a perfect crystal's. Glassy ones have 0.15 to 0.4 of it, and some lie between.", "The hybrid's gaps of these glasses can miss those of real films by about 2 eV either way. Silica's is 9.9 eV against a measured 8.9 (Afanas'ev and Stesmans, 2000), and MgO's barriers on GaN are 2.3 eV for holes and 0.1 for electrons, against a measured 1.2 and 2.8 (Supardan and colleagues, 2019)."], "quench_ps": 14.1, "partly_crystallised": false, "density_g_cm3": 5.459, "optical_permittivity_zz": 2.972, "gap_ev": {"r2scan": 4.958, "hse06": 6.094, "dielectric_dependent_pbe0": 7.719, "dielectric_dependent_pbe0_with_vibrations": 7.094}, "cations": {"B": {"anions_around": 3.05, "median_bond_angstrom": 1.374}, "Hf": {"anions_around": 5.9, "median_bond_angstrom": 2.092}}, "largest_force_left_ev_angstrom": 0.038, "structure_from_learned_potential": {"lattice_angstrom": [[11.467, 0.0, 0.0], [0.0, 11.467, 0.0], [0.0, 0.0, 11.467]], "sites_fractional": [["B", 0.3573, 0.3484, 0.8306], ["O", 0.3911, 0.4992, 0.4601], ["O", 0.2178, 0.3116, 0.2352], ["B", 0.8064, 0.5906, 0.8162], ["O", 0.1221, 0.903, 0.5778], ["O", 0.7222, 0.5945, 0.1973], ["O", 0.1749, 0.7713, 0.1843], ["Hf", 0.8981, 0.0469, 0.0925], ["O", 0.3669, 0.3644, 0.7158], ["O", 0.2866, 0.002, 0.653], ["O", 0.9983, 0.4214, 0.716], ["O", 0.3645, 0.176, 0.2677], ["O", 0.671, 0.4525, 0.0258], ["O", 0.9235, 0.8904, 0.7485], ["Hf", 0.7204, 0.4152, 0.2068], ["B", 0.6721, 0.566, 0.6342], ["Hf", 0.0219, 0.0502, 0.5162], ["O", 0.5519, 0.5725, 0.6121], ["B", 0.6681, 0.3051, 0.5746], ["Hf", 0.3466, 0.6168, 0.9618], ["O", 0.7857, 0.2966, 0.5513], ["B", 0.2793, 0.8093, 0.1534], ["B", 0.9124, 0.3861, 0.7836], ["O", 0.5833, 0.2789, 0.4912], ["Hf", 0.1533, 0.4945, 0.1893], ["O", 0.8324, 0.752, 0.2816], ["O", 0.4937, 0.8031, 0.4479], ["O", 0.4792, 0.0599, 0.7117], ["O", 0.8844, 0.2721, 0.8138], ["Hf", 0.6306, 0.6323, 0.0292], ["Hf", 0.5022, 0.3783, 0.0429], ["O", 0.7407, 0.0655, 0.7343], ["O", 0.9965, 0.1071, 0.6739], ["O", 0.7713, 0.6488, 0.9266], ["B", 0.4172, 0.8933, 0.463], ["B", 0.2393, 0.9219, 0.5777], ["O", 0.9551, 0.9702, 0.9485], ["Hf", 0.9954, 0.7811, 0.6351], ["O", 0.4481, 0.007, 0.4481], ["O", 0.349, 0.2687, 0.0784], ["O", 0.9719, 0.7367, 0.0304], ["Hf", 0.4612, 0.3952, 0.5783], ["B", 0.871, 0.5509, 0.5276], ["O", 0.0256, 0.3902, 0.1249], ["O", 0.9588, 0.9271, 0.2153], ["B", 0.3095, 0.2499, 0.1951], ["B", 0.3939, 0.9788, 0.699], ["Hf", 0.0048, 0.7511, 0.1925], ["Hf", 0.0824, 0.4525, 0.5681], ["O", 0.9305, 0.879, 0.4931], ["B", 0.6448, 0.0638, 0.2168], ["O", 0.5632, 0.3539, 0.2057], ["O", 0.752, 0.0139, 0.1914], ["Hf", 0.8363, 0.9361, 0.3537], ["Hf", 0.6117, 0.9643, 0.7711], ["B", 0.2196, 0.6378, 0.7144], ["O", 0.8047, 0.1381, 0.9667], ["Hf", 0.5038, 0.7095, 0.7258], ["O", 0.8326, 0.3223, 0.1028], ["O", 0.5869, 0.2662, 0.943], ["O", 0.2069, 0.5438, 0.644], ["O", 0.3083, 0.8609, 0.5019], ["O", 0.7008, 0.5856, 0.7458], ["O", 0.3239, 0.0772, 0.0031], ["O", 0.5213, 0.6751, 0.8927], ["O", 0.6235, 0.3604, 0.667], ["O", 0.9118, 0.4444, 0.4823], ["O", 0.5477, 0.0352, 0.1549], ["O", 0.7896, 0.3552, 0.3492], ["O", 0.3879, 0.4347, 0.909], ["O", 0.8367, 0.4628, 0.8431], ["O", 0.7533, 0.5613, 0.5437], ["Hf", 0.8948, 0.0742, 0.8034], ["O", 0.3353, 0.7824, 0.0436], ["O", 0.7353, 0.89, 0.9223], ["Hf", 0.4225, 0.9564, 0.0748], ["Hf", 0.8864, 0.7954, 0.897], ["O", 0.8946, 0.0866, 0.4073], ["O", 0.4215, 0.8653, 0.7315], ["O", 0.5423, 0.9316, 0.9397], ["O", 0.4747, 0.5561, 0.0734], ["O", 0.1601, 0.0915, 0.4217], ["O", 0.323, 0.6461, 0.7828], ["O", 0.1925, 0.4488, 0.4188], ["O", 0.0927, 0.2849, 0.5308], ["O", 0.6255, 0.802, 0.0801], ["O", 0.8982, 0.6668, 0.7711], ["O", 0.6373, 0.1386, 0.3066], ["B", 0.9569, 0.299, 0.1219], ["B", 0.7336, 0.6883, 0.2776], ["O", 0.1374, 0.7223, 0.7189], ["O", 0.6378, 0.8133, 0.6986], ["O", 0.3676, 0.2635, 0.4868], ["O", 0.6738, 0.9009, 0.4063], ["B", 0.604, 0.8074, 0.4004], ["O", 0.3216, 0.2402, 0.8737], ["B", 0.3286, 0.1914, 0.9803], ["B", 0.6377, 0.8739, 0.9876], ["Hf", 0.4887, 0.1596, 0.3921], ["B", 0.8278, 0.3558, 0.4585], ["O", 0.9627, 0.6217, 0.5481], ["O", 0.6365, 0.706, 0.3432], ["O", 0.3021, 0.542, 0.2749], ["O", 0.2105, 0.5546, 0.0394], ["B", 0.3002, 0.5032, 0.3852], ["O", 0.341, 0.8927, 0.2119], ["O", 0.9891, 0.1857, 0.1307], ["Hf", 0.2116, 0.2519, 0.4126], ["Hf", 0.7544, 0.3047, 0.9371], ["O", 0.0321, 0.5938, 0.2543]]}, "structure_after_r2scan": {"lattice_angstrom": [[11.591, -0.047, 0.117], [-0.047, 11.403, 0.461], [0.117, 0.461, 11.311]], "sites_fractional": [["B", 0.365, 0.3495, 0.8445], ["O", 0.3817, 0.4737, 0.451], ["O", 0.2421, 0.3241, 0.2457], ["B", 0.8022, 0.5975, 0.814], ["O", 0.1218, 0.9079, 0.5658], ["O", 0.7113, 0.6007, 0.1947], ["O", 0.1619, 0.7825, 0.1659], ["Hf", 0.8864, 0.0508, 0.0851], ["O", 0.3816, 0.3735, 0.7276], ["O", 0.2948, 0.9993, 0.621], ["O", 0.0071, 0.4418, 0.7277], ["O", 0.3717, 0.1796, 0.3076], ["O", 0.6678, 0.4612, 0.025], ["O", 0.9293, 0.9009, 0.7365], ["Hf", 0.7252, 0.4196, 0.2059], ["B", 0.6793, 0.5604, 0.6294], ["Hf", 0.0094, 0.0487, 0.5098], ["O", 0.5618, 0.5634, 0.6042], ["B", 0.6751, 0.296, 0.5826], ["Hf", 0.3429, 0.6168, 0.9586], ["O", 0.7927, 0.2944, 0.5587], ["B", 0.2747, 0.7972, 0.1462], ["B", 0.9161, 0.399, 0.7879], ["O", 0.5943, 0.2701, 0.4993], ["Hf", 0.1475, 0.4949, 0.2014], ["O", 0.8207, 0.7478, 0.2843], ["O", 0.4951, 0.7718, 0.485], ["O", 0.4974, 0.0559, 0.6284], ["O", 0.8829, 0.2823, 0.8107], ["Hf", 0.6212, 0.639, 0.024], ["Hf", 0.5028, 0.3801, 0.0551], ["O", 0.7375, 0.075, 0.7166], ["O", 0.9832, 0.1272, 0.6527], ["O", 0.7634, 0.6551, 0.9194], ["B", 0.4108, 0.858, 0.4679], ["B", 0.238, 0.9111, 0.5682], ["O", 0.9371, 0.9778, 0.9392], ["Hf", 0.9944, 0.7779, 0.6348], ["O", 0.4373, 0.9671, 0.4241], ["O", 0.3658, 0.2511, 0.0986], ["O", 0.9545, 0.7415, 0.0295], ["Hf", 0.4703, 0.3837, 0.5807], ["B", 0.8823, 0.5484, 0.5272], ["O", 0.0215, 0.3817, 0.1585], ["O", 0.9473, 0.928, 0.2139], ["B", 0.3246, 0.2473, 0.2188], ["B", 0.4053, 0.9782, 0.6555], ["Hf", 0.9958, 0.755, 0.1901], ["Hf", 0.0982, 0.464, 0.5773], ["O", 0.9289, 0.871, 0.4881], ["B", 0.6341, 0.0597, 0.2256], ["O", 0.5723, 0.3542, 0.216], ["O", 0.7433, 0.018, 0.1962], ["Hf", 0.8263, 0.9305, 0.3555], ["Hf", 0.6106, 0.9645, 0.7448], ["B", 0.2267, 0.6497, 0.7059], ["O", 0.7881, 0.1426, 0.9617], ["Hf", 0.5096, 0.7073, 0.7055], ["O", 0.8331, 0.3278, 0.0989], ["O", 0.582, 0.2773, 0.949], ["O", 0.2214, 0.5657, 0.6274], ["O", 0.3027, 0.8277, 0.5156], ["O", 0.7012, 0.5871, 0.7407], ["O", 0.3288, 0.0653, 0.024], ["O", 0.5209, 0.6779, 0.8795], ["O", 0.6297, 0.3461, 0.6765], ["O", 0.9265, 0.442, 0.4898], ["O", 0.5436, 0.0347, 0.1575], ["O", 0.7986, 0.371, 0.3544], ["O", 0.384, 0.4357, 0.9208], ["O", 0.837, 0.4704, 0.846], ["O", 0.7646, 0.5537, 0.5422], ["Hf", 0.8856, 0.0914, 0.7908], ["O", 0.332, 0.7757, 0.0361], ["O", 0.7241, 0.8915, 0.9039], ["Hf", 0.4341, 0.9393, 0.0817], ["Hf", 0.8781, 0.8047, 0.8889], ["O", 0.8797, 0.0821, 0.4032], ["O", 0.4355, 0.8757, 0.7177], ["O", 0.5372, 0.9542, 0.918], ["O", 0.4702, 0.5574, 0.0747], ["O", 0.1344, 0.1343, 0.423], ["O", 0.3281, 0.6554, 0.7729], ["O", 0.1809, 0.4568, 0.4044], ["O", 0.1563, 0.3081, 0.5857], ["O", 0.599, 0.8135, 0.0672], ["O", 0.8941, 0.6759, 0.7653], ["O", 0.6229, 0.1193, 0.3228], ["B", 0.9535, 0.2984, 0.1243], ["B", 0.7225, 0.6851, 0.279], ["O", 0.1377, 0.7232, 0.7209], ["O", 0.6448, 0.8141, 0.6873], ["O", 0.3808, 0.2424, 0.5223], ["O", 0.6691, 0.8795, 0.4243], ["B", 0.6009, 0.7858, 0.4189], ["O", 0.3334, 0.237, 0.8912], ["B", 0.3397, 0.1813, 0.0014], ["B", 0.6247, 0.8865, 0.9683], ["Hf", 0.491, 0.1313, 0.4353], ["B", 0.8373, 0.3609, 0.4647], ["O", 0.9669, 0.6258, 0.5445], ["O", 0.6252, 0.696, 0.3482], ["O", 0.2976, 0.5695, 0.2705], ["O", 0.2063, 0.5534, 0.0416], ["B", 0.2967, 0.51, 0.3761], ["O", 0.3458, 0.8587, 0.215], ["O", 0.9839, 0.1865, 0.1075], ["Hf", 0.232, 0.2695, 0.4381], ["Hf", 0.7473, 0.313, 0.9354], ["O", 0.0252, 0.5957, 0.256]]}, "run_times": ["r²SCAN and HSE06 on the channel's crystal in our DFT code (4 atoms): 11 s on 16 vCPUs (Intel Xeon).", "melt, quench and vibrations of the glass with PET-MAD, 6 runs (110 atoms): 899 to 1,088 s each on 4 vCPUs (Intel Xeon).", "r²SCAN relaxation of the glass in our DFT code, 6 runs (110 atoms): 247 to 1,365 s each on 16 vCPUs (AMD EPYC, Intel Xeon).", "levels of the glass in our DFT code, once with HSE06 and twice with dielectric-dependent PBE0, 6 runs (110 atoms): 320 to 625 s each on 16 vCPUs (AMD EPYC, Intel Xeon).", "melt and quench of the insulator on the channel with PET-MAD, 10 runs (298 atoms): 925 to 2,507 s each on 16 vCPUs (AMD EPYC, Intel Xeon).", "r²SCAN relaxation of the stack in our DFT code, 10 runs (388 atoms): 523 to 1,309 s each on 16 vCPUs (AMD EPYC, Intel Xeon)."]}